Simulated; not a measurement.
{"formula": "SrGaTaO5", "space_group": "C2/c", "property": "point defect", "of": {"defect": "Mg on Ga's site"}, "method": {"name": "HSE06 supercell at one k-point, with the atoms held where r²SCAN left them after a search in PBEsol, and corrected for its size", "program": "VASP 6.6.1, with our DFT code for the band gap and the permittivities, and pydefect 0.10.1 for the correction", "known_error": "Only two deep acceptors' levels were checked, which were 0.06 and 0.13 eV deeper than measured; it binds localised holes less deeply than our study in r²SCAN, by up to 2 eV in the widest gaps."}, "notes": ["Charges from +3 to −1 were calculated, in a supercell of 80 atoms whose images lie 10.5 Å apart. There, at one mean-value k-point, away from Γ, VASP relaxed 16 defect structures with PBEsol, and then, with r²SCAN, the best at each charge that the defect held. A relaxation stops, often at its first step in the second functional, once it is predicted to gain under 4 meV more in the first or 8 meV in the second, and that gain is counted. One that runs out of steps may have up to 50 meV left. The size correction (after Kumagai and Oba) uses a static permittivity of 13 to 38 by axis.", "Only the nearest neighbours are listed, so longer bonds may be left out.", "In such a compound of Ta, HSE06's gap may be too wide as well as too narrow, and the levels' depths err with it.", "The remaining notes are on the crystal's structure and ground state.", "In a wide-gap oxide of Ti, V, Nb, Ta, Mo or W, the gap in r²SCAN is typically 0 to 15% below the measured edge of absorption, by our tests."], "caution": "Some of these results are doubtful; see the notes after them.", "structure": {"cell": {"a": 6.912, "b": 9.239, "c": 7.482, "beta": 113.98}, "sites": [["Sr", "4e", 0, 0.3301, 0.25], ["Ga", "4e", 0, 0.6864, 0.25], ["Ta", "4a", 0, 0, 0], ["O", "4e", 0, 0.062, 0.25], ["O", "8f", 0.0961, 0.2008, 0.5999], ["O", "8f", 0.2003, 0.4402, 0.9129]], "relaxed_in": "r²SCAN", "starting_structure": "a calculated one from the Alexandria database"}, "values": {"host_band_gap_eV": 5.22, "stable_charges": null, "transition_levels": [{"charges": "+2/-1", "above_valence_band_eV": null, "below_conduction_band_eV": null}]}, "ground_state": {"method": "r²SCAN", "program": "our DFT code", "energy_above_hull_meV_per_atom": 0, "magnetic_order": "none"}, "notes_on_the_results": {"notes": ["VASP then ran HSE06 on four of the defect's structures and on the perfect cell, with the atoms held. Those are the states that were stable in r²SCAN or might become so, and the hybrid hasn't tested any other charge. The valence-band top is the perfect cell's highest level, moved by r²SCAN's step from its k-point to the true top, and the gap of 5.2 eV is HSE06's by our DFT code. These values leave out spin–orbit coupling, which narrows the ground state's gap by 0.05 eV.", "The study in r²SCAN has these doubts. The closed shell at a charge of +1 came out unstable beside a stable open one, from whose structure it wasn't started. So a lower form or spin of it may have been missed, and its energy and levels aren't settled. By this method a hole also traps itself in the perfect crystal, by 0.84 eV, so no more than the rest of its depth binds it to the defect. The hybrid ran only on its structures, so a level beside a charge of +1 isn't settled here either.", "As the Fermi level rises through the gap, the defect's charge seems to go from +2 to −1. (+2/−1) isn't settled, and came out 0.96 eV above the valence-band top and 4.26 eV below the conduction-band bottom. It takes more than one electron at once (negative U), and there the charge +1 lies 0.42 eV higher and 0 lies 0.16 eV higher.", "Counting from the valence-band top, the study from r²SCAN's energies, in the same gap, has (+2/0) unsettled at 0.75 eV; (0/−1) at 1.15 eV. That study's energy at a charge of 0 isn't plain r²SCAN's, whose self-interaction tends to spread a carrier. The trapped hole's energy is taken from its orbital, as calculated in the same structure without that carrier. Not all of that study's levels are settled.", "At a charge of −1, it has 4 O at 1.93 Å, where Ga had 4 O at 1.84 Å. At a charge of +2, with one unpaired electron and 95% of the atoms' spin on two O, it has 5 O at 1.87 to 2.24 Å, where Ga had 4 O at 1.84 Å, and lies 1.0 Å off the site, and one O atom has moved 1.7 Å off its site, and two O have formed a bond of 1.38 Å.", "At a charge of +2, HSE06 leaves a force of 1.9 eV/Å, net of any in the perfect cell, on an atom, so that state might gain up to some tenths of an eV by relaxing. With self-interaction taken out, the study in r²SCAN traps a hole 1.15 eV from the valence-band top, at a charge of 0. Methods can differ by half an eV or more on such a carrier, even on one structure."]}, "run_times": {"this_property": ["Our DFT code, r²SCAN single point (16 atoms, 45 k-points): 3 s on 4 vCPUs (AMD EPYC 9R05).", "Our DFT code, HSE06 single point with band energies (16 atoms, 24 k-points, bands at 1 k-point): 41 s on 16 vCPUs (AMD EPYC).", "Our DFT code, r²SCAN single point with band energies (16 atoms, 100 k-points, bands at 4 k-points): 12 s on 4 vCPUs (Intel Xeon 6975P-C).", "Our DFT code, r²SCAN DFPT Γ-point phonons, permittivity and Born charges with their ground state (16 atoms, 45 k-points, further k-points of its own for the field's response): 27 s on 16 vCPUs (AMD EPYC).", "pydefect, finite-size charge corrections, 24 runs: 2 to 5 s each on 4 vCPUs, summing to 63 s.", "Its runs, timed or not, include those on the perfect crystal, and the semilocal search for the defect's structures."]}}